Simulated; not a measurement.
{"formula": "Tl3Fe2I8", "space_group": "P1", "property": "relaxed structure and formation energy", "method": {"name": "r²SCAN+U+rVV10 (U = 2.5 eV on Fe)", "program": "our DFT code", "known_error": "On oxides and halides with a U in our tests, it missed measured formation enthalpies by 0.03 eV per atom and volumes by 2% on average. Its competing phases and elements may have used any of our builds. Put on one zero, their energies agreed within 0.13 meV per atom in nine of ten, but about one magnetic run in fifty ended in another state."}, "notes": ["A learned potential took the relaxation's first steps, and DFT finished it. No distortion of lower symmetry was looked for, except any that an order of spins or orbitals brings, so the crystal may be unstable against one.", "The values with spin–orbit coupling rest on a further run, with no atom moved and the spins started along c. All the others leave it out. In our tests on six compounds, our DFT code and VASP differed by 0.01 eV per atom on average in the coupling's effect on the formation energy.", "The hull is built from a list of measured and predicted phases of these elements, in the same method. Most of those were relaxed by a learned potential and then loosely by DFT, which in a few left the potential's cell as it was.", "The energies of the metals with a U, and of O₂, F₂ and Cl₂, each have a shift that is fitted to measured formation enthalpies.", "A label such as Tl1 counts that element's sites, in the structure's order.", "The formation energy is relative to hcp Tl, Fe's fitted energy and solid I₂.", "Our list of phases has no other structure of this formula, so none was compared.", "Its gap is called direct or indirect in the zone of the magnetic cell, which is twice as large as the crystal's primitive cell and folds its bands.", "In our tests on five chlorides and bromides, the gap in r²SCAN with a U was up to 1.5 eV too narrow.", "r²SCAN+U+rVV10 can choose the wrong magnetic order, or give one to a crystal that really has none.", "With a U, an order of the d orbitals can distort a crystal far more than it really does."], "caution": "Some of these results are doubtful; see the notes after them.", "values": {"formation_energy_eV_per_atom": -0.476, "energy_above_hull_meV_per_atom": 66, "band_gap_eV": 1.09, "gap_is_direct": true, "least_direct_gap_eV": 1.09, "density_g_per_cm3": 5.56, "volume_Å3_per_atom": 39.97, "magnetic_order": "antiferromagnetic", "kind_of_order_is_decided_in_this_method": true, "net_moment_μB_per_formula_unit": 0.0, "formation_energy_with_spin_orbit_eV_per_atom": -0.43, "band_gap_with_spin_orbit_eV": 1.03, "dimensions_of_bonding": 3, "is_polar": true, "nearest_neighbours_Å": {"Fe–I": 2.53, "Tl–I": 3.3}, "neighbours": {"Tl1": "8 I at 3.36 to 3.78 Å", "Tl2": "6 I at 3.34 to 3.80 Å and 1 Tl at 3.61 Å [2 more I at 4.13 to 4.20 Å]", "Tl3": "7 I at 3.30 to 3.89 Å and 1 Tl at 3.61 Å [1 more I at 4.57 Å]", "Fe1": "4 I (2 at 2.65 and 2 at 2.70 Å) [FeI₄, with angles of 97 to 128°]", "Fe2": "4 I (1 at 2.53, 2 at 2.56 and 1 at 2.57 Å) [FeI₄ tetrahedron, angles 106 to 113°]", "I1 and I6": "1 Fe at 2.56 to 2.70 Å and 2 Tl at 3.30 to 3.73 Å", "I2, I3, I4, I7 and I8": "1 Fe at 2.53 to 2.70 Å and 3 Tl at 3.44 to 3.89 Å", "I5": "1 Fe at 2.65 Å and 2 Tl at 3.42 and 3.78 Å"}, "lowest_mixture_of_other_formulas": [{"formula": "TlFeI3", "space_group": "Pnma", "share_of_atoms": 0.769, "formation_energy_eV_per_atom": -0.556, "structure_is_from": "the Materials Project"}, {"formula": "TlI3", "space_group": "Pnma", "share_of_atoms": 0.154, "formation_energy_eV_per_atom": -0.383, "structure_is_from": "the Materials Project"}, {"formula": "TlI", "space_group": "Cmcm", "share_of_atoms": 0.077, "formation_energy_eV_per_atom": -0.724, "structure_is_from": "the Materials Project"}], "energy_above_that_mixture_meV_per_atom": 66}, "structure": {"cell": {"a": 8.339, "b": 8.35, "c": 8.698, "alpha": 76.58, "beta": 70.47, "gamma": 66.39}, "sites": [["Tl", "1a", 0, 0, 0], ["Tl", "1a", 0.1223, 0.5744, 0.5294], ["Tl", "1a", 0.6112, 0.4122, 0.4404], ["Fe", "1a", 0.1972, 0.3099, 0.1568], ["Fe", "1a", 0.5785, 0.701, 0.8189], ["I", "1a", 0.0131, 0.0993, 0.3473], ["I", "1a", 0.2819, 0.2798, 0.8399], ["I", "1a", 0.3556, 0.8181, 0.6409], ["I", "1a", 0.4101, 0.7181, 0.1205], ["I", "1a", 0.5065, 0.1744, 0.2414], ["I", "1a", 0.7838, 0.8821, 0.7513], ["I", "1a", 0.7893, 0.3868, 0.7543], ["I", "1a", 0.9235, 0.6193, 0.2249]], "relaxed_in": "r²SCAN+U+rVV10 (U = 2.5 eV on Fe)", "before_relaxation": {"source": "a calculated one from the Alexandria database", "space_group": "C2/m", "cell": {"a": 15.549, "b": 9.763, "c": 8.371, "beta": 110.99}, "sites": [["Tl", "2a", 0, 0, 0], ["Tl", "4h", 0, 0.2841, 0.5], ["Fe", "4i", 0.3098, 0, 0.8632], ["I", "4i", 0.1283, 0, 0.7214], ["I", "4i", 0.3471, 0, 0.1888], ["I", "8j", 0.1339, 0.28, 0.2393]]}}, "notes_on_the_results": {"notes": ["The crystal's relaxation began in space group C2/m with 13 atoms in the primitive cell, and didn't keep that symmetry.", "Through its 8 I, Tl1 shares edges with 4 Tl and 2 Fe, and corners with 5 Tl and 4 Fe. Through its 6 I, Tl2 shares a face with 1 Tl, edges with 4 Tl and 1 Fe, and corners with 4 Fe. Through its 7 I, Tl3 shares a face with 1 Tl, edges with 2 Tl and 2 Fe, and corners with 5 Tl and 3 Fe. Through its 4 I, Fe1 shares edges with 2 Tl, and corners with 6 Tl. Through its 4 I, Fe2 shares edges with 3 Tl, and corners with 5 Tl.", "Occupations of the d shells' natural orbitals, out of 1 for each spin, with U = 2.5 eV on Fe: Fe2, majority 1.00 × 5 and minority 0.35, 0.30, 0.28, 0.12, 0.11; Fe1, majority 1.00 × 5 and minority 0.99, 0.15, 0.08, 0.07, 0.05.", "The electrons with a U may settle in several states, and this is the lowest that a search found in this cell. The orbitals with a U have less symmetry than the starting structure, and the atoms were free to follow."]}, "run_times": {"relaxation_and_ground_state": ["The learned potential PET-OMat, first guess at the structure, which DFT may not use (13 atoms): 6 s on 4 vCPUs (AMD EPYC).", "Our DFT code, r²SCAN+U+rVV10 single point, 35 runs: from 13 s (13 atoms, 24 k-points, spin-polarised) to 3.5 min (13 atoms, 96 k-points, spin-polarised) on 16 vCPUs, summing to 33 min.", "Our DFT code, r²SCAN+U+rVV10 search for the lowest filling of the orbitals, 2 runs (13 atoms, spin-polarised, light settings): 4.7 min (8 k-points) and 7.8 min (6 k-points) on 4 vCPUs.", "Our DFT code, r²SCAN+U+rVV10 search for the lowest filling of the orbitals (26 atoms, 4 k-points, spin-polarised, light settings): 5.5 min on 16 vCPUs (Intel Xeon).", "Our DFT code, r²SCAN+U+rVV10 relaxation, 7 runs (spin-polarised): from 78 s (13 atoms, 48 k-points, 2 steps) to 7.8 min (13 atoms, 36 k-points, 18 steps) on 16 vCPUs (Intel Xeon), summing to 26 min.", "Our DFT code, r²SCAN+U+rVV10 single point with band energies, 3 runs (26 atoms, spin-polarised): from 90 s (8 k-points, bands at 11 k-points) to 11 min (40 k-points, bands at 78 k-points) on 16 vCPUs (Intel Xeon), summing to 16 min.", "Our DFT code, r²SCAN+U+rVV10+SOC single point with band energies (26 atoms, 8 k-points, bands at 11 k-points): 3.9 min on 16 vCPUs (Intel Xeon).", "Together these used 23 vCPU-hours."]}}